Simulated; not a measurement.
{"property": "capture of carriers at a defect's level", "host": "SiGe, ordered as zinc blende (the real alloy is random)", "formula": "SiGe", "space_group": "F-43m", "defect": "an interstitial Si", "symbol": "Si_i", "level": "(+2/+1)", "method": "Every value is calculated by DFT, and not measured, in our plane-wave PAW DFT code. Each is under its method's name: the screened hybrid HSE06; DD-r²SCAN, which is r²SCAN with a share of 1/ε∞ = 0.081 of unscreened exact exchange; the middle-range hybrid HISS; or plain r²SCAN, whose gap is too narrow. The cell has 216 sites, on r²SCAN's lattice, with a shifted 2×2×2 k-mesh and smooth cutoffs centred on 360 eV (HSE06 and HISS) and 390 eV (DD-r²SCAN and r²SCAN). The defect's runs and the band edges take large frozen cores for Ge. Each charge's start came from a search of many sites, shapes and spins in r²SCAN and HSE06. HSE06 relaxed those starts. To find two states that a downhill path joins, one charge's structure is then given the other charge and relaxed. Each method relaxed both states at those spins, and followed each along the line through the minima, with closed shells kept unpolarised. Lower electronic states were searched for at both minima's structures, and not at the other points. The points take a looser SCF tolerance than the default, which moved a test's energy by under 0.2 meV. Where the carrier leaves its orbital on the defect, the difference of the two curves is extended as a straight line. Levels have Kumagai and Oba's correction (Phys. Rev. B 89, 195205), and count from that method's own band edges. Cross-sections follow Alkauskas, Yan and Van de Walle (Phys. Rev. B 90, 075202), on each method's anharmonic curves. All take HSE06's electron–phonon coupling with the bands within 26 meV of the edge, uncorrected for the cell's charge, and a point charge's Sommerfeld factor at HSE06's harmonic mean mass. That analysis is by our own code. There is no spin–orbit coupling, dispersion term, vibrational entropy or narrowing of the gap by vibrations.", "lab_check": {"result": "This kind missed most of the marks that were set before it was compared with measurements. Only its levels passed. The figures are HSE06's, mostly for Si, Ge and GaN, and no gate oxide or silicon nitride was checked.", "levels": "Passed in HSE06 and DD-r²SCAN, and missed in the other two. 55 of 57 were found, and missed by 0.13 eV on average (10% of the gap), and by up to 0.67. DD-r²SCAN's missed by 0.13, HISS's by 0.18 and r²SCAN's by 0.28. Differences within a host missed by 0.14 eV, which is 90% of their mean size, though those over 0.2 eV had the right sign in 93% of pairs. The only three in oxides (Ga₂O₃ and ZnO) were all about 0.4 eV too shallow (34 to 71% of their depth). HSE06's gaps of GaN and AlN are 8% too narrow, and the other hybrids' 5 to 16% too wide. Oxides' gaps may be further off.", "relaxation_energies": "Missed. 20 were too large by 0.17 eV on average (53% of the measured mean), as an offset and not a factor, and the other hybrids' were larger still. In GaN about 0.07 eV of that comes from how the measured ones are defined. Changes within a host were good to 28%, and those over 0.1 eV had the right sign in 96% of pairs. Ten phonon energies were 37% too low, largely as they leave out the ions beyond the cell.", "light": "Missed. All 16 energies were too low, by 0.45 eV on average (17%; DD-r²SCAN's missed by 12% and HISS's by 11%) and by up to 1.3 in ZnO, though changes over 0.2 eV within a host all had the right sign. Ten widths in GaN were within 11% on average, but their order was unreliable.", "cross_sections": "Missed badly. 30 of 44 got a value. The 16 that release under three times their relaxation energy were off by a median factor of 10, and by up to 10⁵. The other 14 were off by a median factor of about 6,000, and by up to 10¹⁰ or more, nearly all too low, as were all 7 at attractive centres.", "barriers": "Missed. The cross-sections' own had a value for only 11, which missed by 0.02 eV on average, or as much as their size. Of the 16 classical barriers on the curves, 8 were under 0.1 eV, and the rest were 0.12 to 2.3 eV. So a high barrier or a small cross-section here doesn't show that the real capture is slow."}, "known_error": "A random sample, of 69 levels of 25 defects, was repeated in HSE06 in a cell about twice as large, at one k-point. In gaps over 2 eV the levels moved by 0.3% of the gap on average, the relaxation energies by 1.5% of their mean and the barriers by 5% of theirs. In narrower gaps those were 1.3%, 7% and 27%, the last mostly in a few cases. Cross-sections typically moved under twofold, but at worst by over 10⁵ (in Ge). By the later, fuller set of those repeats, about one in nine distances between the minima, and one in seven Huang–Rhys factors, moved by 10% or more. Searching 26 crossings in all coordinates changed their barriers by about 20% of their mean, and lowered 5 by over 0.1 eV. In a small cell, VASP's HSE06 repeated 172 sums of the two relaxation energies to 0.3% of their mean in the wider gaps, and to 0.5% in the narrower. In one more it ended in another electronic state, and was 55% higher. A barrier that rests on an extended curve is rough. Searching 47 defects again, with three times the random moves, found a state that was over 0.1 eV lower at 5 of their 154 stable charges (3%), all in oxides.", "definitions": "Q is the mass-weighted distance along the straight line from the higher charge's minimum (x = 0) to the lower's (x = 1). A charge's relaxation energy is its energy at the other's structure above its own minimum. Its phonon energy is from the cell's curvature along Q about that minimum, and its Huang–Rhys factor counts the phonons in its relaxation. A barrier on the curves is the least classical energy at which the two states meet, with the carrier at its band's edge. Tunnelling or a crossing off the line can make a real activation energy far lower, and a repulsive centre's field adds to it. Marcus's is (released − λ)²/4λ, for the mean relaxation energy λ, where the two are within twofold. A capture is inverted if it releases more than the final charge's relaxation energy. Light's energies are vertical ones, between the level and that band's edge. They're given where they lie in the gap and both charges keep the carrier on the defect, and don't show that it glows. A width is at half height, for a Gaussian. It takes one vibration along the line for all those in the cell, and so is narrower than they would give wherever soft and stiff ones both take part. A cross-section is for direct capture by many phonons alone, into one final structure, and is the coefficient over √(3kT/m), with the density-of-states mass. It leaves out capture through excited or hydrogen-like states, other vibrations, Auger capture and light, so a real one can be far larger. The carrier is taken to be in its band, though many oxides trap holes by themselves. A host's atom between the sites, with an empty site beside it, has sometimes just swung aside by about 1 Å, with its bonds whole. A small v is a vacancy.", "notes_with_values_in_HSE06_unless_they_name_another_method": ["Some of these results are doubtful; see the notes after them."], "band_gap_eV": {"HSE06": 1.09, "DD-r²SCAN": 1.1, "HISS": 1.35, "r²SCAN": 0.77}, "level_above_valence_band_eV": {"HSE06": 0.8, "DD-r²SCAN": 0.73, "HISS": 0.91, "r²SCAN": 0.58}, "distance_between_the_minima_u½Å": {"HSE06": 7.53, "DD-r²SCAN": 7.49, "HISS": 7.79, "r²SCAN": 7.33}, "longest_move_of_an_atom_Å": {"HSE06": 0.72, "DD-r²SCAN": 0.69, "HISS": 0.7, "r²SCAN": 0.67}, "states": [{"charge": 2, "net_spin_μB": 0, "structure_in_HSE06": "One Ge lies between the sites, with 5 Si at 2.52 to 2.85 Å and 5 Ge at 2.85 to 2.86 Å. One Si lies on a 4-fold site of Ge, with 4 Si at 2.36 to 2.44 Å and 1 Ge at 2.85 Å. Those two atoms are 2.85 Å apart.", "relaxation_energy_eV": {"HSE06": 0.96, "DD-r²SCAN": 0.91, "HISS": 1.0, "r²SCAN": 0.86}, "phonon_energy_meV": {"HSE06": 22, "DD-r²SCAN": 21, "HISS": 21}, "Huang_Rhys_factor": {"HSE06": 44.0, "DD-r²SCAN": 43.0, "HISS": 47.0}}, {"charge": 1, "net_spin_μB": 1, "structure_in_HSE06": "One Ge lies between the sites, with 5 Si at 2.38 to 2.75 Å and 2 Ge at 2.49 to 2.77 Å. One Si lies on a 4-fold site of Ge, with 4 Si at 2.33 to 2.41 Å and 1 Ge at 2.75 Å. Those two atoms are 2.75 Å apart. Of the host's other atoms, these have drawn apart: Ge–Si from 2.40 to 3.47 Å.", "relaxation_energy_eV": {"HSE06": 0.02, "DD-r²SCAN": 0.03, "HISS": 0.1}, "phonon_energy_meV": {"HSE06": 11, "DD-r²SCAN": 11, "HISS": 12}, "Huang_Rhys_factor": {"HSE06": 2.0, "DD-r²SCAN": 2.5, "HISS": 8.5}}], "electron_capture": {"reaction": "Si_i(+2) + e⁻ → Si_i(+1)", "centre": "attractive", "energy_released_eV": {"HSE06": 0.29, "DD-r²SCAN": 0.37, "HISS": 0.44, "r²SCAN": 0.19}, "barrier_on_the_curves_eV": {"HSE06": "not found, as the level stops moving", "DD-r²SCAN": "not found, as the level stops moving", "HISS": "not found, as the level stops moving"}, "emitted_light_eV": {"HSE06": 0.27, "DD-r²SCAN": 0.34, "HISS": 0.33}, "no_cross_section": "The curves give none."}, "hole_capture": {"reaction": "Si_i(+1) + h⁺ → Si_i(+2)", "centre": "repulsive", "energy_released_eV": {"HSE06": 0.8, "DD-r²SCAN": 0.73, "HISS": 0.91, "r²SCAN": 0.58}, "barrier_on_the_curves_eV": {"HSE06": 0.01, "DD-r²SCAN": 0.02, "HISS": 0.0}, "absorbed_light_that_frees_the_carrier_eV": {"HSE06": 0.82, "DD-r²SCAN": 0.76, "HISS": 1.02}, "doubts_on_the_cross_section": "The coupling is that of one of several orbitals of nearly the same energy, so the carrier's own may differ.", "direct_multiphonon_cross_section_at_300_K_cm²": {"HSE06": 1e-16, "DD-r²SCAN": 8e-17, "HISS": 1.7e-16}, "its_range_among_the_hybrids_in_decades": 0.3, "in_HSE06": {"coupling_eV_per_u½Å": 0.0027, "coupling_taken_at": "Si_i(+2)", "Sommerfeld_factor_at_300_K": 0.082, "coefficient_at_300_K_cm³_per_s": 1.7e-09, "cross_section_cm²": {"150 K": 5.6e-17, "450 K": 1.1e-16}, "its_activation_energy_near_300_K_eV": 0.01}}, "agreement_between_methods": {"the_level_lies": {"in the gap's upper half": "HSE06, DD-r²SCAN, HISS and r²SCAN"}, "the_electron's_capture_is": {"inverted": "HSE06, DD-r²SCAN and HISS"}, "the_hole's_capture_is": {"not inverted": "HSE06, DD-r²SCAN and HISS"}, "range_of_λ_among_the_hybrids_as_percent_of_its_mean": 16}, "atoms_in_HSE06": {"orbital_that_takes_the_carrier": "By Löwdin's projections at x = 0.43 and one k-point, which can make like atoms differ, it has 15% on Ge1 (mostly p), 14% on Si4 (mostly p) and 9% on Ge3 (mostly p), and 13% on the half of the atoms that is furthest from the defect.", "bonds_and_near_distances_that_change_most_Å_from_+2_to_+1": ["Ge3–Si4 2.503 → 3.466", "Ge1–Ge6 2.857 → 3.329", "Ge3–Ge1 2.857 → 2.487", "Ge2–Ge1 2.846 → 3.118", "Ge5–Ge1 2.857 → 3.112", "Ge1–Si6 2.524 → 2.750"], "columns": "atom | place at x = 0, in Å from the defect's middle | move to x = 1, in Å | moments at x = 0 and 1, in μB", "nearest_atoms": ["Ge1 | -1.43 0.00 0.00 | 0.26 0.24 -0.51 | 0.00 0.08", "Si1 | 1.43 0.00 0.00 | 0.08 0.00 0.10 | 0.00 0.03", "Si2 | 2.75 -1.38 -1.38 | 0.00 0.02 0.01 | 0.00 0.00", "Si3 | 2.75 1.38 1.38 | 0.05 0.01 0.07 | 0.00 0.03", "Si4 | 0.08 1.44 -1.44 | 0.43 0.42 0.41 | 0.00 0.29", "Si5 | 0.08 -1.44 1.44 | -0.09 0.06 -0.07 | 0.00 0.01", "Si6 | -2.87 1.46 1.46 | 0.06 -0.10 -0.07 | 0.00 0.01", "Si7 | -2.87 -1.46 -1.46 | -0.08 -0.07 0.01 | 0.00 0.04", "Ge2 | -4.27 0.00 0.00 | 0.04 -0.04 -0.02 | 0.00 0.01", "Ge3 | -1.40 0.00 -2.86 | -0.18 -0.16 -0.07 | 0.00 0.10", "Ge4 | -1.40 2.86 0.00 | -0.02 0.08 0.10 | 0.00 0.02", "Ge5 | -1.40 -2.86 0.00 | -0.03 0.04 -0.02 | 0.00 0.01", "Ge6 | -1.40 0.00 2.86 | 0.00 -0.01 -0.06 | 0.00 0.00"]}, "curves_in_HSE06": {"columns": "x | Q in u½Å | the cell's energy in eV above its own minimum, of Si_i(+2) | of Si_i(+1). Brackets mark a point that the curve leaves out, as one charge's electrons are changing their state there or before it, and a dash one that wasn't obtained.", "points": ["-0.62 | -4.63 | 2.669 | –", "-0.49 | -3.72 | 1.457 | –", "-0.36 | -2.71 | 0.640 | –", "-0.25 | -1.88 | 0.266 | (0.278)", "0.00 | 0.00 | 0.000 | 0.022", "0.14 | 1.08 | 0.051 | 0.036", "0.29 | 2.15 | 0.167 | 0.084", "0.43 | 3.23 | 0.313 | 0.105", "0.57 | 4.30 | 0.467 | 0.087", "0.71 | 5.38 | 0.626 | 0.049", "0.86 | 6.45 | 0.788 | 0.015", "1.00 | 7.53 | 0.961 | 0.000", "1.41 | 10.65 | (1.515) | 0.185", "1.73 | 12.99 | – | 0.597", "2.14 | 16.11 | – | 1.220", "2.56 | 19.23 | – | 2.389"]}, "host_crystal": {"primitive_cell_Å": ["2.7734 -2.7734 0.0000", "-2.7734 0.0000 -2.7734", "2.7734 2.7734 0.0000"], "supercell_matrix": [[3, 6, 3], [3, 0, 3], [3, 0, -3]], "nearest_image_Å": 16.6, "means_over_directions_in_HSE06": {"optical_permittivity": 12.37, "static_permittivity": 12.4}, "masses_of_one_band_and_valley_in_HSE06": {"electron": {"density_of_states": 0.33, "harmonic_mean": 0.26}, "hole": {"density_of_states": 0.46, "harmonic_mean": 0.16}}}, "notes_on_the_results": {"notes_with_values_in_HSE06_unless_they_name_another_method": ["In Si_i(+2) an atom has taken another's site.", "Si_i(+1) is never the lowest charge (a negative U), by at least 0.29 eV: +2 and 0 are equal at 0.39 eV from the valence band's edge.", "In HSE06, DD-r²SCAN and HISS the level stops moving along the line before it reaches the conduction band. An excited state, which an extended curve may follow, or other motions could still take it there, so this doesn't show that electrons are captured slowly.", "In HSE06, DD-r²SCAN and HISS an atom moves by over 0.6 Å, so one straight vibration describes the change only roughly.", "In r²SCAN the two states didn't keep one localised orbital and their own minima along the line, so there are no curves."]}, "run_times": ["HSE06 relaxation and search for lower electronic states in our DFT code, 3 runs (217 atoms): 33 to 48 s each on one H200.", "HSE06 in our DFT code: both charges' relaxations, the points of both curves, and the searches for lower electronic states (217 atoms): 398 s on one H200.", "HSE06 relaxation of the perfect supercell, and band edges in the primitive cell, in our DFT code (216 atoms): 20 s on one H200.", "HSE06 electron–phonon couplings with the band edges in our DFT code (217 atoms): 277 s on one H200.", "DD-r²SCAN in our DFT code: both charges' relaxations, the points of both curves, and the searches for lower electronic states (217 atoms): 559 s on one H200.", "DD-r²SCAN relaxation of the perfect supercell, and band edges in the primitive cell, in our DFT code (216 atoms): 28 s on one H200.", "HISS in our DFT code: both charges' relaxations, the points of both curves, and the searches for lower electronic states (217 atoms): 366 s on one H200.", "HISS relaxation of the perfect supercell, and band edges in the primitive cell, in our DFT code (216 atoms): 24 s on one H200.", "r²SCAN in our DFT code: both charges' relaxations, the points of both curves, and the searches for lower electronic states (217 atoms): 2,750 s on 32 vCPUs (AMD EPYC).", "r²SCAN relaxation of the perfect supercell, and band edges in the primitive cell, in our DFT code (216 atoms): 45 s on 32 vCPUs (AMD EPYC)."]}